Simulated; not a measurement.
{"material": "amorphous SiO₂/largely crystalline HfO₂ with an oxide layer of W, at 3.6×10¹⁴ cations/cm²", "family": "thinner and thicker dipole layers between amorphous silica and largely crystalline hafnia", "design": {"dopant": "W", "codopant": null, "share": 50, "cations": 4}, "added_cations_1e14_per_cm2": {"W": 3.63}, "method": "Learned potentials made this structure. NEP89 quenched the two films, and PET-MAD relaxed them, and then, with every mass set to 25 u, melted the middle of the stack at 5000 K, held it at 3200 K for 4.5 ps, cooled it to 1400 K in 9 ps and then to 100 K, and relaxed it. r²SCAN at 500 eV (PAW, Γ point, dipole correction) then relaxed it for up to 12 steps, towards 0.12 eV/Å. Atoms tagged 0 stayed where the potentials put them, and those tagged 2 moved as one body. The undoped stacks' and crystalline oxides' values were calculated beforehand in the DFT code, with the same PAW files. A threshold shift is the vacuum step of a blank, which is the same stack with a layer of HfO₂, less this stack's. The blank's layer has as many cations as this one. What HSE06 adds to the blank is taken from a blank with eight. No cell was tested for whether bonds still join the silica to the hafnia.", "check_against_measurements": "At this dose the method failed its check. With La, Al and Y, mean shifts from the blank were 0.165 V off, where predicting no shift gives 0.166, though the three came out in the measured order. From the stack with no layer, which wasn't the check's zero, they were 0.05 V off. The measured values were interpolated or scaled from other doses, and the other elements and quantities are unchecked at this one. No measured shift was compared for W.", "limits": "There is no silicon channel, gate metal or fixed charge, and the layer was put at the interface by hand. The potentials have no explicit long-range electrostatics. PET-MAD's energies favour large dipoles more than r²SCAN's do, so it probably exaggerates differences between layers. The slab's free faces can set its gap. The melt's height is fixed by an assumed volume for each oxide, which the added thickness mostly repeats.", "note": "This is one small glass. Its step scatters from glass to glass by 0.6 to 1.2 V, depending on the layer, so only the mean of many is a prediction. A state's shares are as the DFT code divides it among the atoms, and another division would give other shares.", "zero_of_the_shifts": "The blank only adds HfO₂ to HfO₂, which should shift nothing, yet its vacuum step lies 0.21 ± 0.05 V from that of the stack with no layer, for an unknown cause. So the zero of these shifts is unsure by about that much, and those from the blank were mostly more negative than the measured ones. This layer's mean shift is negative from the blank and positive from the stack with no layer, so the calculation doesn't show which way it moves a threshold.", "threshold_shift_of_all_cells_V": {"mean": -0.189, "standard_error": 0.075, "cells": 126, "mean_from_the_stack_with_no_layer": 0.023}, "r2SCAN": {"vacuum_step_hafnia_less_silica_eV": -0.846, "slab_gap_eV": 2.314, "highest_filled_state_shares": {"O": 0.95, "Si": 0.0, "Hf": 0.05, "W": 0.0}, "lowest_empty_state_shares": {"O": 0.38, "Si": 0.02, "Hf": 0.01, "W": 0.59}, "threshold_shift_V": -0.568, "largest_force_left_eV_per_angstrom": 0.062, "dopants": {"W": {"effective_coordination_number": 4.8, "oxygen_bond_angstrom": 1.858, "share_of_its_oxygens_on_Si": 0.16, "share_of_its_oxygens_on_Hf": 0.63}}, "Si_O_Si_bridges": 46, "oxygens_on_one_Si": 4, "O_O_bonds": 0}, "structure_from_the_learned_potentials": {"cell_angstrom": [10.5, 10.5, 29.0], "elements": "O O O O O Si Si Si Si O Si Si O O O O O O O O Si Si O O Si Si O O O O Si O O Si Si O O Si O O Si Si Si Si O Si O O O O O O Si Si O O O Si O O O O O Si O O O O O Si O O Hf O Hf Hf Hf Hf O O O O O O O O O O O Hf O O O O O O O O O O O O O O Hf Hf Hf O O O O O Hf Hf Hf O O O O O Hf Hf Hf Hf Hf Hf O Hf O Hf Hf O O O O O Hf Hf O O Hf O O O W W W O W O O O O O O O O O O O", "tags": "0110100111100100111001010110001111000011111110111000011100000000001110012211112111212112212221211212122112122121212112121221222211221111212221121111111111111111", "positions_angstrom": [[1.5, 6.109, 8.815], [10.13, 1.624, 12.674], [10.023, 9.786, 11.871], [9.453, 1.032, 5.488], [9.579, 7.428, 12.449], [4.208, 8.184, 6.493], [9.647, 2.476, 6.283], [8.408, 6.455, 12.993], [0.132, 8.335, 11.615], [3.469, 9.344, 10.551], [7.193, 3.719, 9.632], [3.072, 6.487, 8.681], [7.533, 4.379, 8.184], [9.004, 5.031, 12.428], [8.498, 3.562, 5.869], [2.8, 2.696, 7.807], [2.162, 1.72, 10.065], [0.705, 3.838, 11.092], [4.324, 7.755, 12.49], [9.347, 2.106, 7.846], [7.524, 4.675, 6.598], [9.714, 4.529, 11.036], [7.769, 8.031, 7.926], [3.468, 3.78, 11.03], [6.704, 9.218, 7.956], [0.103, 6.805, 9.132], [6.844, 6.852, 12.72], [3.265, 4.152, 5.723], [8.193, 6.123, 6.213], [9.105, 8.671, 5.686], [2.083, 2.931, 11.166], [5.694, 2.763, 12.171], [9.322, 0.747, 9.975], [6.429, 1.581, 11.337], [9.963, 10.041, 5.999], [0.976, 9.902, 5.48], [5.645, 8.907, 6.771], [2.952, 1.328, 8.672], [5.437, 0.32, 11.311], [2.071, 2.255, 12.662], [5.266, 6.677, 13.271], [3.212, 7.942, 11.34], [9.298, 0.68, 11.593], [4.989, 4.11, 11.566], [9.734, 5.749, 9.975], [2.338, 2.895, 6.25], [7.779, 1.014, 12.02], [3.467, 6.757, 10.243], [6.014, 4.603, 10.37], [3.351, 7.867, 7.846], [0.69, 3.065, 6.118], [9.98, 10.101, 7.621], [4.397, 5.188, 6.361], [4.799, 10.098, 10.031], [5.872, 9.104, 9.35], [4.859, 5.186, 12.747], [5.934, 4.643, 6.158], [2.359, 10.478, 6.095], [3.961, 5.355, 7.929], [3.424, 9.337, 5.673], [2.252, 0.192, 7.727], [2.692, 1.472, 5.5], [4.458, 0.77, 8.935], [8.807, 7.499, 6.82], [10.143, 7.243, 7.683], [4.354, 6.725, 5.746], [0.114, 8.144, 10.015], [8.596, 3.546, 10.436], [6.662, 2.178, 9.814], [9.003, 0.622, 8.403], [7.481, 0.161, 7.973], [1.697, 8.002, 11.984], [4.073, 5.039, 23.091], [5.223, 3.288, 23.516], [8.137, 8.512, 19.313], [6.013, 3.615, 18.045], [0.555, 6.971, 17.313], [0.395, 10.468, 17.968], [10.473, 3.298, 23.52], [1.618, 10.319, 19.842], [4.478, 5.026, 18.397], [1.963, 3.197, 19.855], [2.781, 3.295, 23.467], [6.978, 1.65, 17.891], [5.544, 5.039, 21.702], [10.023, 1.904, 17.957], [8.145, 4.349, 17.829], [5.543, 8.541, 21.7], [10.47, 10.296, 23.515], [5.849, 10.416, 18.156], [8.028, 10.295, 23.466], [8.07, 8.545, 21.508], [5.544, 1.542, 21.697], [4.62, 0.489, 16.544], [2.778, 10.292, 23.463], [9.382, 10.291, 19.293], [9.397, 3.346, 19.996], [2.822, 1.547, 21.508], [4.377, 8.017, 17.999], [2.821, 8.546, 21.503], [0.283, 0.462, 15.881], [5.22, 10.291, 23.513], [5.218, 6.789, 23.515], [8.295, 6.359, 14.635], [4.456, 6.476, 16.817], [1.409, 10.297, 21.99], [2.977, 1.419, 19.503], [8.072, 5.043, 21.51], [10.469, 6.794, 23.516], [7.007, 8.9, 17.759], [8.026, 6.798, 23.466], [4.911, 6.809, 14.85], [6.662, 3.291, 21.99], [8.419, 1.712, 19.413], [1.412, 3.298, 21.992], [4.222, 10.251, 19.43], [7.27, 6.711, 19.868], [8.073, 1.547, 21.509], [6.917, 10.345, 19.907], [8.03, 3.295, 23.467], [2.516, 4.965, 19.057], [4.071, 8.54, 23.088], [9.321, 8.544, 23.094], [8.841, 5.19, 19.568], [6.658, 6.791, 21.991], [9.324, 5.044, 23.094], [2.777, 6.796, 23.459], [4.076, 1.541, 23.091], [2.025, 6.797, 19.815], [0.329, 3.482, 17.063], [6.66, 10.292, 21.99], [0.293, 8.546, 21.704], [4.426, 2.291, 18.452], [6.749, 3.332, 19.866], [1.572, 8.687, 17.873], [4.872, 3.201, 16.163], [9.325, 1.546, 23.095], [2.944, 8.609, 19.322], [0.294, 1.55, 21.704], [2.822, 5.041, 21.506], [1.407, 6.795, 21.987], [9.591, 7.075, 18.824], [2.222, 1.02, 17.665], [0.292, 5.045, 21.702], [3.606, 1.989, 16.503], [0.981, 1.52, 14.001], [8.06, 5.084, 15.956], [8.843, 9.245, 14.348], [10.346, 9.229, 15.144], [6.36, 5.466, 16.654], [0.345, 2.867, 15.034], [9.805, 8.935, 16.946], [2.304, 3.465, 17.108], [9.935, 5.257, 16.269], [2.674, 1.644, 14.989], [7.878, 3.611, 15.15], [0.636, 7.586, 15.28], [2.47, 6.172, 17.145], [0.493, 5.022, 18.458], [1.051, 10.16, 13.844]]}, "structure_after_r2SCAN": {"cell_angstrom": [10.5, 10.5, 29.0], "elements": "O O O O O Si Si Si Si O Si Si O O O O O O O O Si Si O O Si Si O O O O Si O O Si Si O O Si O O Si Si Si Si O Si O O O O O O Si Si O O O Si O O O O O Si O O O O O Si O O Hf O Hf Hf Hf Hf O O O O O O O O O O O Hf O O O O O O O O O O O O O O Hf Hf Hf O O O O O Hf Hf Hf O O O O O Hf Hf Hf Hf Hf Hf O Hf O Hf Hf O O O O O Hf Hf O O Hf O O O W W W O W O O O O O O O O O O O", "tags": "0110100111100100111001010110001111000011111110111000011100000000001110012211112111212112212221211212122112122121212112121221222211221111212221121111111111111111", "positions_angstrom": [[1.5, 6.109, 8.815], [10.413, 1.644, 12.69], [10.244, 9.85, 11.839], [9.453, 1.032, 5.488], [9.702, 7.47, 12.277], [4.208, 8.184, 6.493], [9.647, 2.476, 6.283], [8.616, 6.469, 12.891], [0.294, 8.389, 11.54], [3.558, 9.378, 10.606], [7.332, 3.712, 9.642], [3.072, 6.487, 8.681], [7.533, 4.379, 8.184], [9.213, 5.024, 12.401], [8.498, 3.562, 5.869], [2.8, 2.696, 7.807], [2.2, 1.738, 10.065], [0.878, 3.924, 11.016], [4.496, 7.729, 12.439], [9.347, 2.106, 7.846], [7.524, 4.675, 6.598], [9.866, 4.558, 10.982], [7.769, 8.031, 7.926], [3.649, 3.815, 10.879], [6.704, 9.218, 7.956], [0.138, 6.856, 9.124], [7.05, 6.792, 12.6], [3.265, 4.152, 5.723], [8.193, 6.123, 6.213], [9.105, 8.671, 5.686], [2.247, 3.015, 11.083], [5.803, 2.752, 12.17], [9.381, 0.741, 9.973], [6.595, 1.583, 11.365], [9.963, 10.041, 5.999], [0.976, 9.902, 5.48], [5.645, 8.907, 6.771], [2.952, 1.328, 8.672], [5.618, 0.313, 11.286], [2.364, 2.397, 12.585], [5.495, 6.662, 13.168], [3.336, 7.942, 11.337], [9.494, 0.741, 11.608], [5.13, 4.103, 11.538], [9.764, 5.82, 9.974], [2.338, 2.895, 6.25], [7.974, 1.088, 12.068], [3.523, 6.769, 10.22], [6.198, 4.612, 10.403], [3.351, 7.867, 7.846], [0.69, 3.065, 6.118], [9.98, 10.101, 7.621], [4.397, 5.188, 6.361], [4.867, 10.13, 10.045], [5.885, 9.096, 9.345], [4.981, 5.185, 12.71], [5.934, 4.643, 6.158], [2.359, 10.478, 6.095], [3.961, 5.355, 7.929], [3.424, 9.337, 5.673], [2.252, 0.192, 7.727], [2.692, 1.472, 5.5], [4.458, 0.77, 8.935], [8.807, 7.499, 6.82], [10.143, 7.243, 7.683], [4.354, 6.725, 5.746], [0.272, 8.226, 9.939], [8.775, 3.549, 10.375], [6.811, 2.172, 9.836], [9.003, 0.622, 8.403], [7.481, 0.161, 7.973], [1.82, 7.982, 11.966], [4.927, 5.153, 22.934], [6.077, 3.402, 23.359], [8.873, 8.652, 19.138], [6.713, 3.675, 17.889], [1.272, 7.087, 17.167], [1.139, 10.556, 17.827], [11.327, 3.412, 23.363], [2.396, 10.423, 19.683], [5.16, 5.063, 18.293], [2.724, 3.298, 19.708], [3.635, 3.41, 23.31], [7.728, 1.774, 17.694], [6.397, 5.154, 21.545], [10.753, 1.979, 17.801], [8.896, 4.442, 17.671], [6.396, 8.655, 21.543], [11.323, 10.411, 23.358], [6.584, 10.571, 17.96], [8.881, 10.41, 23.308], [8.923, 8.659, 21.351], [6.398, 1.657, 21.54], [5.296, 0.603, 16.328], [3.632, 10.407, 23.306], [10.153, 10.397, 19.162], [10.167, 3.462, 19.799], [3.676, 1.662, 21.351], [5.106, 8.062, 17.878], [3.674, 8.661, 21.346], [0.894, 0.561, 15.711], [6.074, 10.406, 23.356], [6.072, 6.904, 23.358], [8.679, 6.484, 14.525], [5.136, 6.507, 16.728], [2.262, 10.412, 21.833], [3.729, 1.522, 19.331], [8.925, 5.158, 21.353], [11.323, 6.908, 23.359], [7.733, 9.049, 17.582], [8.88, 6.912, 23.309], [5.352, 6.838, 14.759], [7.515, 3.406, 21.833], [9.173, 1.833, 19.244], [2.265, 3.412, 21.835], [4.977, 10.358, 19.231], [8.045, 6.838, 19.707], [8.927, 1.661, 21.352], [7.685, 10.483, 19.723], [8.884, 3.409, 23.31], [3.221, 5.071, 18.926], [4.924, 8.655, 22.931], [10.175, 8.659, 22.936], [9.61, 5.314, 19.395], [7.511, 6.906, 21.834], [10.178, 5.158, 22.937], [3.63, 6.911, 23.302], [4.93, 1.656, 22.934], [2.774, 6.914, 19.677], [0.973, 3.611, 16.963], [7.513, 10.407, 21.833], [1.146, 8.661, 21.546], [5.168, 2.351, 18.253], [7.524, 3.434, 19.69], [2.327, 8.785, 17.704], [5.476, 3.317, 15.964], [10.178, 1.661, 22.938], [3.705, 8.712, 19.164], [1.148, 1.664, 21.547], [3.676, 5.156, 21.349], [2.26, 6.91, 21.83], [10.337, 7.223, 18.67], [2.941, 1.103, 17.498], [1.146, 5.16, 21.544], [4.233, 2.068, 16.274], [1.378, 1.593, 13.938], [8.734, 5.171, 15.828], [9.403, 9.254, 14.336], [10.968, 9.274, 15.0], [7.03, 5.514, 16.57], [0.833, 2.969, 14.966], [10.53, 9.046, 16.834], [2.934, 3.541, 16.956], [10.588, 5.429, 16.084], [3.196, 1.741, 14.818], [8.556, 3.69, 15.032], [1.278, 7.654, 15.114], [3.152, 6.242, 17.035], [1.172, 5.157, 18.324], [1.54, 10.225, 13.657]]}, "run_times": ["melt and quench of 2 cells with the learned potential PET-MAD, 64 runs (160 atoms): 2,167 to 4,503 s each on 4 vCPUs (AMD EPYC, Intel Xeon).", "r²SCAN relaxation, 128 runs (160 atoms): 120 to 863 s each on 16 vCPUs (AMD EPYC, Intel Xeon).", "HSE06 single point, 4 runs (160 atoms): 440 to 1,287 s each on 16 vCPUs (AMD EPYC, Intel Xeon)."]}